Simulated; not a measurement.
{"formula": "SrHfO3", "space_group": "Pnma", "property": "the gap's shift by zero-point motion and by warming, and its slope", "method": {"name": "the gap with temperature, starting from the crystal as relaxed in r²SCAN", "program": "VASP 6.6.1; our DFT code; the learned potential PET-OMAD; the learned potential PET-MAD", "settings": {"functional": "r2SCAN"}, "run_in": "r²SCAN", "by_quantity": ["band gap: r²SCAN's gap plus its shift to 300 K, by r²SCAN's harmonic phonons, and in part a learned potential's expansion of a structure that it relaxed and DFT didn't", "slope of the gap with temperature, zero-point shift of the gap: r²SCAN's harmonic phonons, and in part a learned potential's expansion of a structure that it relaxed and DFT didn't"], "in_general": "Second-order perturbation theory (Allen, Heine and Cardona, non-adiabatic) shifts the ground state's band edges by PBEsol's or r²SCAN's harmonic phonons, corrected for long polar waves. Thermal expansion comes from a learned potential, which relaxes the crystal itself, and its effect from the ground state's method. Anharmonicity, spin–orbit coupling and excitons are omitted. PBE's zero-point shifts mostly lie within 25% of measured ones (Miglio and others, 2020), and slopes are usually too gentle. A run that names no functional takes r²SCAN where the tool allows that for the crystal, and otherwise PBEsol. In our tests on 15 crystals, r²SCAN's zero-point shifts were 40% over measured ones at the median. PBEsol's shifts are ABINIT's or Quantum ESPRESSO 7.5's, with our own pseudopotentials. r²SCAN's are VASP's, from displaced supercells. Our scripts join the sums and work out α, the expansion, supercells' force constants and, outside ABINIT, the longest waves."}, "caution": "Some of these results are doubtful; see the notes after them.", "structure": {"cell": {"a": 5.798, "b": 8.164, "c": 5.768}, "sites": [["Sr", "4c", 0.0264, 0.25, 0.4943], ["Hf", "4a", 0, 0, 0], ["O", "4c", 0.4849, 0.25, 0.5694], ["O", "8d", 0.2176, 0.5365, 0.7175]], "relaxed_in": "r²SCAN", "starting_structure": "a calculated one from the Materials Project"}, "values": {"zero-point_shift_of_the_gap_with_r²SCAN's_phonons_in_meV": -645, "shift_of_the_gap_at_300_K_from_the_static_crystal's_with_r²SCAN's_phonons_in_meV": -761, "change_of_the_gap_with_temperature_near_300_K_with_r²SCAN's_phonons_in_meV/K": -0.684, "change_of_the_gap_with_temperature_near_300_K_at_a_fixed_lattice_with_r²SCAN's_phonons_in_meV/K": -0.564, "zero-point_shift_of_the_gap_at_a_fixed_lattice_with_r²SCAN's_phonons_in_meV": -629, "shift_of_the_gap_at_300_K_at_a_fixed_lattice_with_r²SCAN's_phonons_in_meV": -720, "band_gap_at_300_K_with_r²SCAN's_phonons_in_eV": 4.02, "Fröhlich_coupling_α_of_the_more_strongly_coupled_carrier_with_r²SCAN's_phonons": 8.4}, "notes_on_the_results": {"notes": ["The gap with temperature, by the non-adiabatic theory of Allen, Heine and Cardona in VASP, with r²SCAN's electrons and harmonic phonons in the ground state's own cell. Between the ground state's band edges this calculation has a gap of 4.79 eV.", "At a fixed lattice, zero-point motion moves the valence edge (at Γ) by +465 meV and the conduction edge (at Γ) by −164, and so the gap by −629. At 300 K these are +550, −170 and −720 meV.", "For comparison, the long-range field of polar phonons alone would bind a hole by 592 meV (α = 8.4, with ⟨√m⟩² = 8.1 electron masses), and an electron by 181 meV (α = 2.6, with ⟨√m⟩² = 0.76 electron masses). That is Fröhlich's αħω, with ε∞ = 4.1, ε₀ = 28.0 and a mean polar phonon of 70 meV. The Born charges and ε∞ are by perturbation theory in our DFT code, with r²SCAN.", "The phonons' mean energy is 37 meV. The atoms' root mean square displacements along one axis at 0 and 300 K are, in pm: O 5.9 and 8.7; Sr 4.1 and 8.5; Hf 2.6 and 5.3.", "The thermal expansion is by the quasi-harmonic approximation to first order, in the learned potential PET-OMAD, on a structure that the potential relaxed and DFT didn't. Put on the ground state's own cell, it changes the volume by +0.64% at 0 K and +1.18% at 300 K, by which temperature it has changed a by +0.13%, b by +0.46% and c by +0.59%. In r²SCAN that moves the gap by −16 and −41 meV, with a slope of −0.120 meV/K near 300 K. A second learned potential, PET-MAD, gives its own expansion, likewise of a structure that it relaxed, by which the gap in r²SCAN moves by −12 and −32 meV, with a slope of −0.092 meV/K. Such potentials' expansions are typically 10 to 20% off measurement, and they often err on which axis expands more.", "In all, the gap lies −645 meV from the static crystal's at 0 K, and −761 meV at 300 K. Near 300 K it changes by −0.684 meV/K: −0.564 by vibrations and −0.120 by expansion. With r²SCAN's static gap of 4.78 eV, that leaves 4.02 eV at 300 K.", "The phonons were calculated in one supercell, of 80 atoms and with one wave vector for its electrons, and interpolated to a mesh of 14×10×14, with a correction for longer polar waves. Halving that mesh moves the shifts at 0 and 300 K by 3 and 3 meV, and the slope by 0.01 meV/K. Another valley lies close to the valence edge, and may shift differently. A hole couples so strongly that it may well trap itself, which this theory leaves out. The sum's broadening, of 20 meV, makes the polar phonons' part of the slope a tenth or two too steep. Spin–orbit coupling is left out, which with Hf can change an edge and its shift."], "on_the_method": {"caveats": ["Another valley lies close to the valence edge, and may shift differently. A hole couples so strongly that it may well trap itself, which this theory leaves out.", "A second learned potential, PET-MAD, gives its own expansion, likewise of a structure that it relaxed, by which the gap in r²SCAN moves by −12 and −32 meV, with a slope of −0.092 meV/K. Such potentials' expansions are typically 10 to 20% off measurement, and they often err on which axis expands more."]}}, "run_times": {"this_calculation": ["Our DFT code, r²SCAN single point, 8 runs (20 atoms): from 7 s (36 k-points) to 39 s (150 k-points) on 4 vCPUs, summing to 4.4 min.", "Our DFT code, r²SCAN DFPT permittivity and Born charges with their ground state (20 atoms, 36 k-points, further k-points of its own for the field's response): 71 s on 4 vCPUs (AMD EPYC).", "The learned potential PET-OMAD, relaxation, and quasi-harmonic phonons in supercells (20-atom unit cell): 4.9 min on 4 vCPUs (AMD EPYC).", "Our DFT code, r²SCAN single point with band energies, 7 runs (20 atoms, 36 k-points, bands at 47 k-points): 8 to 15 s each on 16 vCPUs, summing to 82 s.", "Our DFT code, r²SCAN single point with band energies, 2 runs (20 atoms, 36 k-points): 11 s (bands at 17 k-points) and 11 s (bands at 20 k-points) on 4 vCPUs (AMD EPYC).", "The learned potential PET-MAD, relaxation, and quasi-harmonic phonons in supercells (20-atom unit cell): 6.9 min on 4 vCPUs (AMD EPYC)."]}}